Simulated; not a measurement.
{"formula": "NaIn2WF8", "space_group": "C2/m", "property": "Bader charges", "method": {"name": "r²SCAN+U (U = 3 eV on W), with Bader's analysis of the density", "program": "our DFT code", "known_error": "In our tests on over 100 crystals, our DFT code's and VASP's mean charges of an element differed by 0.01 e in the median, and by about 0.3 e at most, in perchlorates, where our DFT code's match a calculation with all the electrons."}, "notes": ["A Bader charge is not an oxidation state: in a salt it's usually smaller, and in an alloy it also counts how the atoms share the space.", "Our own script averages the atoms' charges, and gives any maximum of the density on a bond between two like atoms of a non-metal or metalloid to those atoms.", "The values leave out spin–orbit coupling.", "The remaining notes are on the crystal's structure and ground state.", "The gap in r²SCAN+U may be too narrow, but a U on Mo or W can also open a gap in a crystal that is really a metal.", "r²SCAN+U can choose the wrong magnetic order, or give one to a crystal that really has none."], "caution": "The crystal's structure or ground state is in some doubt; see the notes after the results.", "values": {"mean_charges_e": {"Na": 0.92, "In": 1.25, "W": 2.71, "F": -0.77}, "mean_basin_volumes_Å3": {"Na": 9.7, "In": 21.9, "W": 11.4, "F": 15.5}}, "structure": {"cell": {"a": 7.542, "b": 7.507, "c": 6.691, "beta": 93.06}, "sites": [["Na", "2a", 0, 0, 0], ["In", "4i", 0.4856, 0, 0.7308], ["W", "2c", 0, 0, 0.5], ["F", "4g", 0, 0.328, 0], ["F", "4i", 0.1832, 0, 0.7397], ["F", "8j", 0.1238, 0.1782, 0.3488]], "relaxed_in": "r²SCAN+U (U = 3 eV on W)", "starting_structure": "a calculated one from the Alexandria database"}, "ground_state": {"method": "r²SCAN+U", "program": "our DFT code", "energy_above_hull_meV_per_atom": 181, "magnetic_order": "antiferromagnetic", "kind_of_order_is_decided_in_this_method": false}, "notes_on_the_results": {"notes": ["The remaining notes are on the crystal's structure and ground state.", "The crystal's relaxation began in space group P-1 with 12 atoms in the primitive cell, and ended within 0.03 Å of the higher symmetry of space group C2/m.", "Started from a learned potential's guess instead, DFT relaxes the crystal into another form, with space group P-1 and 17.67 Å³ per atom, which is 22 meV per atom lower, and which the energy above the hull doesn't count.", "The lowest calculated mixture of competing phases rests on the fitted energy of W, with which that metal's compounds are usually off by 0.1 eV for each of its atoms, and seldom by over 0.3. Alloys and other metal-rich compounds of W are left out in r²SCAN+U, and one of them might lower the mixture.", "The ground state leaves out spin–orbit coupling, which is strong on W, and can change or remove the moments, and with them the order and any gap."]}, "run_times": {"this_property": ["Our DFT code, r²SCAN+U single point with Bader charges (24 atoms, 120 k-points, spin-polarised): 94 s on 16 vCPUs (Intel Xeon)."]}}